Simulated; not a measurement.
{"formula": "VW2Mo", "space_group": "Fm-3m", "property": "relaxed structure and formation energy", "method": {"name": "r²SCAN", "program": "dft", "known_error": "On alloys and other crystals with few anions or none in our tests, it missed measured formation enthalpies by 0.05 eV per atom and volumes by 1.5% on average. Its competing phases and elements may have used any of our builds. Put on one zero, their energies agreed within 0.13 meV per atom in nine of ten, but about one magnetic run in fifty ended in another state."}, "notes": ["A learned potential took the relaxation's first steps, and DFT finished it. No distortion of lower symmetry was looked for, except any that an order of spins or orbitals brings, so the crystal may be unstable against one.", "The values with spin–orbit coupling rest on a further run, with no atom moved. All the others leave it out.", "The hull is built from a list of measured and predicted phases of these elements, in the same method. Most of those were relaxed by a learned potential and then loosely by DFT, which in a few left the potential's cell as it was.", "In our tests the cohesive energies of 22 transition metals missed by 0.4 eV per atom on average, and a compound carries its elements' errors in proportion.", "The states at the Fermi level are averaged over about 0.1 eV.", "The formation energy is relative to bcc V, bcc W and bcc Mo."], "caution": "Some of these results are doubtful; see the notes after them.", "structure": {"cell": {"a": 6.23}, "sites": [["V", "4a", 0, 0, 0], ["W", "8c", 0.25, 0.25, 0.25], ["Mo", "4b", 0.5, 0.5, 0.5]], "relaxed_in": "r²SCAN", "before_relaxation": {"source": "a calculated one from the Alexandria database", "space_group": "Fm-3m", "cell": {"a": 6.262}, "sites": [["V", "4a", 0, 0, 0], ["W", "8c", 0.25, 0.25, 0.25], ["Mo", "4b", 0.5, 0.5, 0.5]]}}, "values": {"formation_energy_eV_per_atom": -0.085, "energy_above_hull_meV_per_atom": 17, "cohesive_energy_eV_per_atom": 6.64, "band_gap_eV": 0.0, "states_at_fermi_level_per_eV_per_atom": 0.42, "unenhanced_sommerfeld_coefficient_mJ_per_K2_per_mol_of_atoms": 0.98, "density_g_per_cm3": 14.13, "volume_Å3_per_atom": 15.11, "magnetic_order": "none", "formation_energy_with_spin_orbit_eV_per_atom": -0.075, "band_gap_with_spin_orbit_eV": 0.0, "states_at_fermi_level_with_spin_orbit_per_eV_per_atom": 0.41, "dimensions_of_bonding": 3, "is_polar": false, "nearest_neighbours_Å": {"V–W": 2.7, "W–Mo": 2.7}, "neighbours": {"V": "8 W at 2.70 Å and 6 Mo at 3.12 Å", "W": "4 V at 2.70 Å, 4 Mo at 2.70 Å and 6 W at 3.12 Å", "Mo": "8 W at 2.70 Å and 6 V at 3.12 Å"}, "lowest_mixture_of_other_formulas": [{"formula": "V2W7", "space_group": "P-3m1", "share_of_atoms": 0.562, "formation_energy_eV_per_atom": -0.087, "structure_is_by_analogy": true}, {"formula": "VWMo2", "space_group": "Fm-3m", "share_of_atoms": 0.25, "formation_energy_eV_per_atom": -0.111, "structure_is_from": "OQMD"}, {"formula": "VMo2", "space_group": "I4/mmm", "share_of_atoms": 0.188, "formation_energy_eV_per_atom": -0.131, "structure_is_from": "Alexandria"}], "energy_above_that_mixture_meV_per_atom": 17}, "notes_on_the_results": {"notes": ["Another structure of this formula, one from OQMD in space group F-43m, lies 15 meV per atom below the crystal. That structure has a formation energy of −0.100 eV per atom and 15.1 Å³ per atom, and is listed with 4 atoms in its primitive cell. On its own mesh of k-points, that structure's gap is zero in r²SCAN.", "No lower state came from starting with parallel or opposed spins."]}, "run_times": {"relaxation_and_ground_state": ["The learned potential PET-OMat, first guess at the structure, which DFT may not use (4 atoms): 9 s on 4 vCPUs (AMD EPYC).", "r²SCAN single point, 7 runs: from 3 s (4 atoms, 5×5×5 k-mesh, spin-polarised) to 25 s (8 atoms, 256 k-points, spin-polarised, light settings) on 4 vCPUs, summing to 72 s.", "r²SCAN relaxation, 2 runs (4 atoms, 4 steps): 9 s (15×15×15 k-mesh) and 10 s (9×9×9 k-mesh) on 4 vCPUs.", "r²SCAN single point with band energies (4 atoms, 9×9×9 k-mesh, bands at 132 k-points): 6 s on 4 vCPUs (AMD EPYC).", "r²SCAN single point with density of states (4 atoms, 13×13×13 k-mesh): 8 s on 4 vCPUs (AMD EPYC).", "r²SCAN+SOC single point with density of states (4 atoms, 13×13×13 k-mesh): 8 s on 16 vCPUs (AMD EPYC).", "Together these used 9.7 vCPU-minutes."]}}